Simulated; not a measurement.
{"material": "bilayer FePS₃", "family": "van der Waals bilayers", "design": {"layer": "FePS3"}, "joint": "bilayer FePS₃", "method": "Two layers in vacuum, at 0 K, with their atoms and lattice relaxed in r²SCAN+rVV10 (PAW, 500 eV, and 700 eV for the lattice). They are also pressed up to 1.2 Å closer and relaxed again, and the lower minimum is kept. Stiffnesses are those between the layers' centres of mass, with each plane of atoms free to move as a whole, and that for shear is the mean of two directions. The parted layers keep the joint's lattice. Where a crystal has two unlike gaps that alternate, only one is calculated. Band gaps are found on a k-mesh, where any spin–orbit shift is r²SCAN's, and any shift to HSE06 is interpolated from a mesh that may be coarser. Energies and forces have no spin–orbit coupling or dipole correction. No other stacking, magnetic order or charge-density wave is sought.", "check_against_measurements": {"summary": "Against the shear modes of few-layer graphene, hBN and 18 stacks of chalcogenides, measured by Raman scattering or pump and probe, the mean shear stiffness was 38% off in a change between two of them, and it met the check's bar only without Bi₂Te₃ (Zhao et al., 2014), which had been set aside beforehand. It was too low in every case, and by 26 to 62% in the tellurides, among them MnBi₂Te₄ (Bartram et al., 2022), the only magnet or ternary, and one crystal's softer direction was threefold off (Froehlicher et al., 2017). Against breathing modes the normal stiffness was too low in 17 of 20 crystals, and most of its error is from Bi₂Te₃ and MnBi₂Te₄, whose measurements others contradict. The gap was 0.15 Å wider on average than 26 bulk crystals' (Crystallography Open Database), or 0.08 Å without the four whose outermost atoms are pnictogens. The work of separation missed its bar, and at 0.19 J/m² off in a change did no better than predicting none.", "properties": {"shear stiffness": {"bar": "met", "least_change_taken_as_resolved": "40%"}, "normal stiffness": {"bar": "missed, with an error in a change of 76% on all 20 crystals, against a bar of 28%, and 104% for predicting no change", "least_change_taken_as_resolved": "80%"}, "gap between the layers": {"bar": "missed, with an error in a change of 0.33 Å, against a bar of 0.15, and 0.64 for predicting no change", "least_change_taken_as_resolved": "0.35 Å"}}, "failed": {"work of separation": "an error in a change of 0.19 J/m², against a bar of 0.10 and 0.19 for predicting no change"}}, "start": "The layers began as they lie in a library's structure of the crystal, which a learned potential had relaxed. Their gap began at 3.80 Å. Once relaxed, they were pressed 1.2 Å closer and relaxed again, which led to the same energy, within 0.002 J/m².", "spins": "The spins began parallel. The cell's moment is 16.00 μB.", "k_mesh": [11, 11], "values": {"normal_stiffness_GPa_per_nm": 57.3, "breathing_mode_per_cm": 40.1, "breathing_mode_share_of_rigid_motion": 1.0, "shear_stiffness_GPa_per_nm": 13.2, "shear_modes_per_cm": [19.0, 19.5], "gap_between_outermost_nuclei_angstrom": 3.268, "nearest_atoms": "P–S", "nearest_distance_angstrom": 3.76, "work_of_separation_J_per_m2": 0.269, "rigid_pull_angstrom_and_J_per_m2": [[-0.36, 0.0594], [-0.18, 0.0121], [0.0, 0.0], [0.18, 0.0081], [0.36, 0.0266], [0.54, 0.0496], [0.72, 0.0736], [0.9, 0.0965], [1.08, 0.1175]], "one_layer_as_it_lies_in_the_joint": {"method": "HSE06 without spin–orbit coupling", "band_gap_eV": 2.08}, "bilayer": {"method": "HSE06 without spin–orbit coupling", "band_gap_eV": 2.02}}, "structure_before_relaxing": {"lattice_angstrom": [[5.9074, 0.0, 0.0], [-2.9537, 5.1785, 0.0], [0.0, 0.0, 25.92]], "symbols": ["Fe", "S", "P", "Fe", "P", "S", "S", "S", "S", "S", "Fe", "S", "P", "Fe", "P", "S", "S", "S", "S", "S"], "positions_angstrom": [[2.954, 1.869, 9.466], [3.922, 3.451, 7.872], [5.883, 0.0, 8.371], [0.0, 3.31, 9.466], [0.024, 0.0, 10.562], [1.985, 3.451, 11.061], [2.007, 0.0, 11.019], [-0.969, 1.728, 11.061], [0.969, 1.728, 7.872], [3.9, 0.0, 7.914], [-0.937, 1.869, 16.454], [0.031, 3.451, 14.859], [1.992, 0.0, 15.358], [2.017, 3.31, 16.454], [2.041, 0.0, 17.549], [-1.906, 3.451, 18.048], [4.024, 0.0, 18.006], [1.048, 1.728, 18.048], [2.985, 1.728, 14.859], [0.009, 0.0, 14.901]], "layer": [0, 0, 0, 0, 0, 0, 0, 0, 0, 0, 1, 1, 1, 1, 1, 1, 1, 1, 1, 1]}, "structure": {"lattice_angstrom": [[5.8988, 0.0, 0.0], [-2.9494, 5.1306, 0.0], [0.0, 0.0, 25.92]], "symbols": ["Fe", "S", "P", "Fe", "P", "S", "S", "S", "S", "S", "Fe", "S", "P", "Fe", "P", "S", "S", "S", "S", "S"], "positions_angstrom": [[3.017, 1.766, 9.745], [3.926, 3.423, 8.146], [5.896, 0.0, 8.659], [0.067, 3.365, 9.745], [0.033, 0.0, 10.843], [1.989, 3.418, 11.326], [2.008, 0.0, 11.313], [-0.96, 1.712, 11.326], [0.977, 1.708, 8.146], [3.912, 0.0, 8.205], [-1.003, 1.766, 16.175], [0.025, 3.418, 14.594], [1.981, 0.0, 15.077], [1.946, 3.365, 16.175], [2.017, 0.0, 17.261], [-1.913, 3.423, 17.774], [4.001, 0.0, 17.715], [1.037, 1.708, 17.774], [2.974, 1.712, 14.594], [0.006, 0.0, 14.607]], "layer": [0, 0, 0, 0, 0, 0, 0, 0, 0, 0, 1, 1, 1, 1, 1, 1, 1, 1, 1, 1]}, "run_times": ["r²SCAN+rVV10 relaxation of the lattice in the DFT code, 2 runs (20 atoms): 601 to 907 s each on 16 vCPUs (AMD EPYC, Intel Xeon).", "r²SCAN+rVV10 relaxation, 3 runs (10 to 20 atoms): 37 to 178 s each on 16 vCPUs (AMD EPYC).", "r²SCAN+rVV10 single points, 65 runs (20 atoms): 35 to 329 s each on 16 vCPUs (AMD EPYC, Intel Xeon).", "r²SCAN+rVV10 band edges, 4 runs (10 to 20 atoms): 46 to 92 s each on 16 vCPUs (AMD EPYC, Intel Xeon).", "HSE06 band edges, 2 runs (10 to 20 atoms): 1,743 to 5,431 s each on 16 vCPUs (AMD EPYC, Intel Xeon)."]}